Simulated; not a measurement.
{"formula": "Sr2InTiS5", "space_group": "Cmc2_1", "property": "a calculation that gave no result", "of": {"calculation": "magnetocrystalline anisotropy", "settings": {"functional": "r2SCAN", "self-consistent": false}}, "method": {"name": "magnetocrystalline anisotropy, for the crystal as relaxed in r²SCAN", "program": "dft"}, "notes": ["The remaining notes are on the crystal's structure and ground state.", "r²SCAN can choose the wrong magnetic order, or give one to a crystal that really has none."], "caution": "The crystal's structure or ground state is in some doubt; see the notes after the results.", "structure": {"cell": {"a": 3.955, "b": 17.092, "c": 12.392}, "sites": [["Sr", "4a", 0, 0.1154, 0], ["Sr", "4a", 0, 0.1392, 0.3812], ["In", "4a", 0, 0.4486, 0.2376], ["Ti", "4a", 0, 0.2192, 0.663], ["S", "4a", 0, 0.0578, 0.6225], ["S", "4a", 0, 0.2858, 0.0358], ["S", "4a", 0, 0.3076, 0.3033], ["S", "4a", 0, 0.3562, 0.683], ["S", "4a", 0, 0.4938, 0.9131]], "relaxed_in": "r²SCAN", "starting_structure": "a calculated one from the Alexandria database"}, "ground_state": {"method": "r²SCAN", "program": "dft", "energy_above_hull_meV_per_atom": 58, "magnetic_order": "antiferromagnetic"}, "notes_on_the_results": {"notes": ["The anisotropy is not settled, since the spins' response to spin–orbit coupling could not be solved in second variation. Self-consistent runs, which don't need that response, weren't made.", "The remaining notes are on the crystal's structure and ground state.", "Without a U, the gap in r²SCAN of a compound with moments on an open d shell can be several times too narrow."]}, "run_times": {"this_calculation": ["r²SCAN single point with force-theorem magnetic anisotropy, stopped by an error (18 atoms, 60 k-points, spin-polarised): 2.4 min on 16 vCPUs (AMD EPYC).", "r²SCAN single point (18 atoms, 60 k-points, spin-polarised): 41 s on 16 vCPUs (AMD EPYC).", "pymatgen, Ewald sums of magnetic dipoles: 2 s on 4 vCPUs (AMD EPYC).", "Together these used 49 vCPU-minutes."]}}